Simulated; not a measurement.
{"conductor": "Mo (bcc)", "boundary": "Σ5 (310)[001] symmetric tilt boundary", "disorientation_deg": 36.9, "guest": "Ru", "series": ["The resistance that guests add to the Σ5 (310)[001] symmetric tilt boundary of Mo (bcc)", "The resistance that Ru adds to conductors' grain boundaries"], "method": "Landauer transmission at zero bias between two semi-infinite perfect crystals, from plane-wave PAW DFT in our DFT code, in r²SCAN, PBEsol and LAK (the meta-GGA of Lebeda, Aschebrock and Kümmel), all on one structure. The junction's potential comes from a slab of 49 atoms, with about 15 Å or more of each crystal, k-points that span 38 Å or more, a Gaussian smearing of 0.1 eV and no search for lower electronic states. Each crystal's potential comes from a bulk run of its own. The plane waves fade out smoothly around 450 eV in r²SCAN, 360 eV in PBEsol and 570 eV in LAK. The conductance per area, G, is averaged over the electrons' energies at 300 K, with the atoms at rest, and is summed over 1,970 inequivalent k-points in r²SCAN, which the program refined. With G₁ and G₂ the perfect crystals' ballistic conductances, the specific resistance is 1/G − (1/G₁ + 1/G₂)/2, a formula that takes the arriving electrons' directions to be randomised. 1 fΩ m² is 10⁻¹⁵ Ω m². Those sizes and methods are of the cell with 6.37 guests per nm². The clean boundary has the same cutoffs, in its own repeat.", "structure_found_by": "The clean boundary is flat, ordered and at 0 K. 1,734 trials on interatomic potentials, ranked by the learned potential PET-MAD, proposed its forms. r²SCAN relaxed the best in a periodic bicrystal, whose boundaries are about 13 Å apart, and this is the lowest that ended soundly, or the simplest that ties with it. It was then set between two perfect crystals at r²SCAN's lattice, which were held at the offset of that bicrystal's grains, and r²SCAN relaxed the 19 Å between them again, in a slab with about 7 Å or more of each. At 1.27 guests per nm², a learned potential proposed the guest's sites, r²SCAN relaxed 6 of them, and the lowest sound one was taken. Each denser cell starts from that site in a smaller repeat, with no new search, so it needn't be the lowest form at its coverage, and whether it would form wasn't calculated. Every cell was relaxed as a bicrystal with guests at one of its two boundaries, whose grains could part and slide, and then between perfect crystals as the clean one was. The guests are an ordered array, and not a random one. The dilute guest had no moment over 0.1 μB, so no cell has spin.", "tests": "On 15 ordered grain boundaries in 11 conductors, 25 Å of each crystal in the slab changed the resistance by at most 0.5%. Relaxing a region about 10 Å thicker around each of those boundaries changed its resistance by at most 2%. As a second code, SIESTA with TBtrans repeated 200 of our smaller ordered boundaries in PBEsol, on the same structures and by the same formula. Of those, 95 had a guest, and 183 were drawn at random. It gave no result on 2 more. Our DFT code's whole resistance differed from SIESTA's by a median 1.3%, and by at most 20%. In seven null tests, in which the guest was the host's own atom in a shaken supercell, the resistance came within 1.5% of the clean boundary's, and our margin for a real change is twice that. Without the refined run, what the guests add in the main method moved by a median 0.2% of the clean boundary's resistance, and by at most 3%, in 51 cells of 19 cases. A null test at copper's coherent twin was then 3.6% off, so without that run the margin is 7% at a boundary that reflects under a tenth.", "lab_check": "We found no usable measurement of what a known amount of an impurity adds to a boundary's resistance. On elemental metals' clean boundaries this method missed its lab check, as in earlier studies, since real polycrystals resisted up to several times as much.", "the_dilute_site": {"about": "In r²SCAN, PBEsol and RPBE, on r²SCAN's structures, scaled to each method's lattice, at a fixed length and at 0 K. A negative energy favours the boundary over the guest's lowest site in the bulk. In 20 tests, twice the area moved such an energy by about 0.04 eV on average (3 to 6% of the mean size), and by 0.2 eV at most. The lab check above isn't of these energies.", "sort": "in place of Mo", "distance_from_the_boundary's_plane_A": 1.25, "segregation_energy_eV": {"r²SCAN": -0.68, "PBEsol": -0.66, "RPBE": -0.65}}, "by_coverage": [{"guests_per_nm2": 1.27, "guests'_spacing_along_their_rows_and_between_those_A": [9.3, 8.4], "doubts": ["Some of these results are doubtful; see the notes after them."], "results": {"r²SCAN": {"specific_resistance_fOhm_m2": 0.7, "conductance_per_fOhm_m2": 0.6601, "perfect_crystal's_ballistic_conductance_per_fOhm_m2": 1.23, "percent_of_channels_reflected": 46.2, "program's_estimate_of_the_k_sum's_error_in_the_conductance_percent": 0.8}, "PBEsol": {"specific_resistance_fOhm_m2": 0.671, "conductance_per_fOhm_m2": 0.6843, "perfect_crystal's_ballistic_conductance_per_fOhm_m2": 1.26, "percent_of_channels_reflected": 45.9, "program's_estimate_of_the_k_sum's_error_in_the_conductance_percent": 0.9}, "LAK": {"specific_resistance_fOhm_m2": 0.734, "conductance_per_fOhm_m2": 0.6332, "perfect_crystal's_ballistic_conductance_per_fOhm_m2": 1.18, "percent_of_channels_reflected": 46.4, "program's_estimate_of_the_k_sum's_error_in_the_conductance_percent": 0.8}}, "clean_boundary's_specific_resistance_fOhm_m2": {"r²SCAN": 0.668, "PBEsol": 0.638, "LAK": 0.703}, "added_resistance_fOhm_m2": {"r²SCAN": 0.031, "PBEsol": 0.033, "LAK": 0.03}, "added_as_percent_of_the_clean": {"r²SCAN": 5, "PBEsol": 5, "LAK": 4}, "agreement": "All 3 methods with a value have it raise the resistance, by 4% to 5%.", "in_r²SCAN": {"guest's_neighbours_within_1.25_times_its_shortest_bonds_A": {"Mo": [2.5, 2.62, 2.63, 2.65, 2.7, 2.75, 3.02, 3.06, 3.08, 3.11, 3.16, 3.18]}, "widening_over_the_clean_boundary_A": -0.02, "grains'_slide_from_the_start_A": 0.03, "largest_change_in_a_distance_under_3.5_A_from_the_start_A": 0.02, "guest's_Bader_charge_e": -0.82}, "notes_on_the_results": {"doubts": ["In r²SCAN and PBEsol and LAK this cell or the clean one lacks the second, refined self-consistent run, so their difference is less sure."]}}, {"guests_per_nm2": 3.19, "guests'_spacing_along_their_rows_and_between_those_A": [5.2, 6.0], "doubts": ["Some of these results are doubtful; see the notes after them."], "results": {"r²SCAN": {"specific_resistance_fOhm_m2": 0.759, "conductance_per_fOhm_m2": 0.6353, "perfect_crystal's_ballistic_conductance_per_fOhm_m2": 1.23, "percent_of_channels_reflected": 48.2, "program's_estimate_of_the_k_sum's_error_in_the_conductance_percent": 0.7}, "PBEsol": {"specific_resistance_fOhm_m2": 0.73, "conductance_per_fOhm_m2": 0.658, "perfect_crystal's_ballistic_conductance_per_fOhm_m2": 1.27, "percent_of_channels_reflected": 48.0, "program's_estimate_of_the_k_sum's_error_in_the_conductance_percent": 0.7}, "LAK": {"specific_resistance_fOhm_m2": 0.79, "conductance_per_fOhm_m2": 0.6115, "perfect_crystal's_ballistic_conductance_per_fOhm_m2": 1.18, "percent_of_channels_reflected": 48.3, "program's_estimate_of_the_k_sum's_error_in_the_conductance_percent": 0.7}}, "clean_boundary's_specific_resistance_fOhm_m2": {"r²SCAN": 0.668, "PBEsol": 0.638, "LAK": 0.703}, "added_resistance_fOhm_m2": {"r²SCAN": 0.091, "PBEsol": 0.092, "LAK": 0.087}, "added_as_percent_of_the_clean": {"r²SCAN": 14, "PBEsol": 14, "LAK": 12}, "agreement": "All 3 methods with a value have it raise the resistance, by 12% to 14%.", "in_r²SCAN": {"guest's_neighbours_within_1.25_times_its_shortest_bonds_A": {"Mo": [2.47, 2.61, 2.63, 2.65, 2.76, 2.78, 3.02, 3.05, 3.09, 3.12, 3.13]}, "widening_over_the_clean_boundary_A": -0.04, "grains'_slide_from_the_start_A": 0.11, "largest_change_in_a_distance_under_3.5_A_from_the_start_A": 0.08, "guest's_Bader_charge_e": -0.81}, "notes_on_the_results": {"doubts": ["In r²SCAN and PBEsol and LAK this cell or the clean one lacks the second, refined self-consistent run, so their difference is less sure."]}}, {"guests_per_nm2": 6.37, "guests'_spacing_along_their_rows_and_between_those_A": [3.2, 5.0], "doubts": ["Some of these results are doubtful; see the notes after them."], "results": {"r²SCAN": {"specific_resistance_fOhm_m2": 0.764, "conductance_per_fOhm_m2": 0.6333, "perfect_crystal's_ballistic_conductance_per_fOhm_m2": 1.23, "percent_of_channels_reflected": 48.4, "program's_estimate_of_the_k_sum's_error_in_the_conductance_percent": 0.7}, "PBEsol": {"specific_resistance_fOhm_m2": 0.734, "conductance_per_fOhm_m2": 0.6558, "perfect_crystal's_ballistic_conductance_per_fOhm_m2": 1.26, "percent_of_channels_reflected": 48.1, "program's_estimate_of_the_k_sum's_error_in_the_conductance_percent": 0.8}, "LAK": {"specific_resistance_fOhm_m2": 0.803, "conductance_per_fOhm_m2": 0.6072, "perfect_crystal's_ballistic_conductance_per_fOhm_m2": 1.18, "percent_of_channels_reflected": 48.7, "program's_estimate_of_the_k_sum's_error_in_the_conductance_percent": 0.7}}, "clean_boundary's_specific_resistance_fOhm_m2": {"r²SCAN": 0.668, "PBEsol": 0.638, "LAK": 0.703}, "added_resistance_fOhm_m2": {"r²SCAN": 0.096, "PBEsol": 0.096, "LAK": 0.1}, "added_as_percent_of_the_clean": {"r²SCAN": 14, "PBEsol": 15, "LAK": 14}, "agreement": "All 3 methods with a value have it raise the resistance, by 14% to 15%.", "in_r²SCAN": {"guest's_neighbours_within_1.25_times_its_shortest_bonds_A": {"Mo": [2.46, 2.6, 2.62, 2.64, 2.74, 2.84, 2.99, 3.06, 3.08, 3.11], "Ru": [3.15, 3.15]}, "widening_over_the_clean_boundary_A": -0.07, "grains'_slide_from_the_start_A": 0.3, "largest_change_in_a_distance_under_3.5_A_from_the_start_A": 0.24, "guest's_Bader_charge_e": -0.74}, "notes_on_the_results": {"doubts": ["In r²SCAN and PBEsol and LAK this cell or the clean one lacks the second, refined self-consistent run, so their difference is less sure."]}}], "the_boundary": {"about": "In r²SCAN, for the clean boundary in the periodic bicrystal. A bond joins atoms within 3.8 Å. An atom is disturbed if its neighbours lie, as a root mean square, over a tenth of the shortest bond from their places in either grain.", "lattice_constants_A": [3.151, 3.151, 3.151], "energy_J_m2": 1.835, "excess_volume_A3_per_A2": 0.24, "repeat's_area_A2": 15.7, "the_boundary's_plane_is": "no mirror or glide plane", "disturbed_atoms_per_nm2": 31.9, "net_bonds_missing_per_nm2": 12.7, "shortest_distances_A": {"bicrystal": {"Mo–Mo": 2.53}, "bulk": {"Mo–Mo": 2.73}}}, "structure_at_6.37_guests_per_nm2": {"guest's_place_among_the_atoms_between_counted_from_0": 8, "repeat_in_the_plane_A": [[3.1508, 0.0, 0.0], [1.5754, 4.9818, 0.0]], "lower_crystal": {"fills_the_heights_below_A": 3.612, "vectors_A": [[3.1508, 0.0, 0.0], [-1.5754, 4.9818, 0.0], [-1.5754, 1.9927, 0.9964]], "atoms_A": [["Mo", 2.825, 1.486, 6.103]]}, "atoms_between_A": [["Mo", 1.249, 2.484, 4.107], ["Mo", 2.821, 4.474, 5.109], ["Mo", 2.817, 1.482, 6.105], ["Mo", 1.249, 3.477, 7.102], ["Mo", 1.242, 0.493, 8.098], ["Mo", 2.818, 2.468, 9.088], ["Mo", 4.364, 4.463, 10.073], ["Mo", 1.281, 1.444, 11.109], ["Ru", 2.768, 3.472, 11.905], ["Mo", 2.994, 0.638, 13.175], ["Mo", 3.242, 3.485, 14.318], ["Mo", 1.595, 1.508, 15.248], ["Mo", 1.627, 4.497, 16.24], ["Mo", 3.185, 2.495, 17.259], ["Mo", 1.608, 0.514, 18.23], ["Mo", 1.608, 3.505, 19.231], ["Mo", 3.187, 1.508, 20.235], ["Mo", 3.184, 4.5, 21.223], ["Mo", 1.605, 2.508, 22.226]], "upper_crystal": {"fills_the_heights_above_A": 22.723, "vectors_A": [[-3.1508, 0.0, 0.0], [1.5754, -4.9818, 0.0], [1.5754, -1.9927, 0.9964]], "atoms_A": [["Mo", 1.605, 3.503, 19.236]]}}, "run_times": ["r²SCAN relaxation between two leads, in our DFT code, 2 runs (33 atoms): 31 to 202 s each on 16 vCPUs (AMD EPYC, Intel Xeon).", "r²SCAN relaxation of a bicrystal and its third vector, in our DFT code (130 atoms): 332 s on 32 vCPUs (Intel Xeon).", "r²SCAN relaxation of a bicrystal and its third vector, in our DFT code (130 atoms): 11 s on one H200.", "r²SCAN relaxation between two leads, in our DFT code, 2 runs (66 to 165 atoms): 168 to 1,898 s each on 32 vCPUs (AMD EPYC 9755, Intel Xeon).", "r²SCAN transmission in our DFT code (245 atoms): 335 s on one H100.", "PBEsol transmission in our DFT code (245 atoms): 277 s on one H100.", "LAK transmission in our DFT code (245 atoms): 534 s on one H100.", "r²SCAN transmission in our DFT code, 2 runs (49 atoms): 608 to 747 s each on 16 vCPUs (AMD EPYC).", "PBEsol transmission in our DFT code, 2 runs (49 atoms): 1,162 to 1,672 s each on 16 vCPUs (Intel Xeon, Intel Xeon 6975P-C).", "LAK transmission in our DFT code, 2 runs (49 atoms): 961 to 1,924 s each on 16 vCPUs (AMD EPYC, Intel Xeon 6975P-C).", "r²SCAN relaxation of a bicrystal and its third vector, in our DFT code, 4 runs (26 to 52 atoms): 18 to 117 s each on 16 vCPUs (AMD EPYC, Intel Xeon).", "r²SCAN transmission in our DFT code (98 atoms): 2,461 s on 32 vCPUs (AMD EPYC 9755).", "PBEsol transmission in our DFT code (98 atoms): 2,024 s on 32 vCPUs (Intel Xeon).", "LAK transmission in our DFT code (98 atoms): 1,275 s on 32 vCPUs (AMD EPYC)."]}